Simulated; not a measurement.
{"formula": "CuMn2Se4", "space_group": "Fd-3m", "property": "relaxed structure and formation energy", "method": {"name": "r²SCAN", "program": "dft", "known_error": "On magnetic metals in our tests, it missed measured formation enthalpies by 0.08 eV per atom and volumes by 2% on average. Its competing phases and elements may have used any of our builds. Put on one zero, their energies agreed within 0.13 meV per atom in nine of ten, but about one magnetic run in fifty ended in another state."}, "notes": ["A learned potential took the relaxation's first steps, and DFT finished it. No distortion of lower symmetry was looked for, except any that an order of spins or orbitals brings, so the crystal may be unstable against one.", "The hull is built from a list of measured and predicted phases of these elements, in the same method. Most of those were relaxed by a learned potential and then loosely by DFT, which in a few left the potential's cell as it was.", "In our tests the cohesive energies of 22 transition metals missed by 0.4 eV per atom on average, and a compound carries its elements' errors in proportion.", "The states at the Fermi level are averaged over about 0.1 eV.", "The formation energy is relative to fcc Cu, antiferromagnetic δ-Mn (lower in r²SCAN than its usual form) and trigonal Se.", "Our list of phases has no other structure of this formula, so none was compared.", "Without a U, r²SCAN can turn an insulating sulfide or selenide with moments into a metal, as r²SCAN did GaV₄S₈ in our tests, though most such metals had no gap in HSE06 either.", "r²SCAN can give a metal moments that are too large, or that the real one lacks, and can choose the wrong order."], "caution": "Some of these results are doubtful; see the notes after them.", "structure": {"origin_choice": 2, "cell": {"a": 10.456}, "sites": [["Cu", "8a", 0.125, 0.125, 0.125], ["Mn", "16d", 0.5, 0.5, 0.5], ["Se", "32e", 0.2564, 0.2564, 0.2564]], "relaxed_in": "r²SCAN", "before_relaxation": {"source": "a calculated one, made by putting other elements into a structure from the Materials Project or the Crystallography Open Database and relaxing it with the learned potential PET-OMat", "space_group": "Fd-3m", "origin_choice": 2, "cell": {"a": 10.435}, "sites": [["Cu", "8a", 0.125, 0.125, 0.125], ["Mn", "16d", 0.5, 0.5, 0.5], ["Se", "32e", 0.2577, 0.2577, 0.2577]]}}, "values": {"formation_energy_eV_per_atom": -0.651, "energy_above_hull_meV_per_atom": 0, "cohesive_energy_eV_per_atom": 3.57, "band_gap_eV": 0.0, "states_at_fermi_level_per_eV_per_atom": 0.41, "unenhanced_sommerfeld_coefficient_mJ_per_K2_per_mol_of_atoms": 0.96, "density_g_per_cm3": 5.69, "volume_Å3_per_atom": 20.41, "magnetic_order": "ferromagnetic", "kind_of_order_is_decided_in_this_method": true, "net_moment_μB_per_formula_unit": 7.0, "dimensions_of_bonding": 3, "is_polar": false, "nearest_neighbours_Å": {"Cu–Se": 2.38, "Mn–Se": 2.55}, "neighbours": {"Cu": "4 Se at 2.38 Å [CuSe₄ tetrahedron]", "Mn": "6 Se at 2.55 Å [MnSe₆ octahedron, angles 87 to 93°]", "Se": "1 Cu at 2.38 Å and 3 Mn at 2.55 Å"}, "shortest_distances_of_other_pairs_Å": {"Mn–Mn": 3.7}, "lowest_mixture_of_other_formulas": [{"formula": "CuMn5Se8", "space_group": "F-43m", "share_of_atoms": 0.667, "formation_energy_eV_per_atom": -0.722, "structure_is_from": "Alexandria"}, {"formula": "CuSe", "space_group": "P-3m1", "share_of_atoms": 0.191, "formation_energy_eV_per_atom": -0.203, "structure_is_from": "our own calculations"}, {"formula": "MnSe2", "space_group": "P-3m1", "share_of_atoms": 0.143, "formation_energy_eV_per_atom": -0.675, "structure_is_by_analogy": true}], "energy_above_that_mixture_meV_per_atom": -35}, "notes_on_the_results": {"notes": ["Through its 4 Se, Cu shares corners with 12 Mn. Through its 6 Se, Mn shares edges with 6 Mn, and corners with 6 Cu.", "The MnSe₂ in the mixture lies 46 meV per atom below a measured form, which is in space group Pa-3 (COD 1010097).", "The relaxed crystal is itself among the listed phases, one built by analogy with a form of CuCr₂Se₄.", "The Mn ions lie on a symmetry axis and, by a rough count from the net moment, may have their d level partly filled, and no run started from a Jahn–Teller distortion that alternates from ion to ion. So r²SCAN could have missed a gap that needs such a distortion, or an order of the orbitals or charges."]}, "run_times": {"relaxation_and_ground_state": ["The learned potential PET-OMat, first guess at the structure, which DFT may not use (14 atoms): 10 s on 4 vCPUs (AMD EPYC).", "r²SCAN single point, 8 runs (spin-polarised): from 8 s (14 atoms, 5×5×5 k-mesh, light settings) to 2.3 min (28 atoms, 64 k-points, light settings) on 4 vCPUs, summing to 5.7 min.", "r²SCAN single point (14 atoms, 7×7×7 k-mesh, spin-polarised): 29 s on 16 vCPUs (AMD EPYC).", "r²SCAN relaxation (14 atoms, 5×5×5 k-mesh, spin-polarised, 5 steps): 35 s on 4 vCPUs (Intel Xeon Platinum 8259CL).", "r²SCAN relaxation (14 atoms, 5×5×5 k-mesh, spin-polarised, 6 steps): 28 s on 16 vCPUs (Intel Xeon).", "r²SCAN single point with band energies, 2 runs (14 atoms, 7×7×7 k-mesh, spin-polarised): 26 s (bands at 2 k-points) and 33 s (bands at 47 k-points) on 4 vCPUs.", "Together these used 45 vCPU-minutes."]}}